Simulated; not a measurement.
{"property": "core-level binding energies and their shifts (XPS)", "surface": "bare Ir(111)", "species": "N (nitrogen atom), adsorbed whole. It is bonded to 3 Ir of the surface, in a hollow with an atom of the next layer beneath it.", "structure_from": "r²SCAN+rVV10 in our DFT code relaxed it, after a search with a learned potential. It's the lowest structure found in which the adsorbate stays whole, and its reactions, which may lead lower, weren't searched for. In that functional it lies at -5.07 eV from the clean slab and the free adsorbate.", "series": ["Core levels after adsorption of single atoms on bare Ir(111), changing the element", "Core levels after adsorption of NHx on bare Ir(111), changing the number of H", "Core levels after adsorption of N on the close-packed faces of bare metals, changing the metal"], "slab": "The slab was cut from the bulk crystal, with 4 atomic layers. The lowest 2 are held at the bulk's places. Here its cell has 64 Ir and N in all, on 1.02 nm², which makes 0.98 of the added species per nm².", "definition": "A binding energy is the energy that takes one electron out of that atom's core shell, with the other electrons relaxed and the nuclei held, as in the main line of an X-ray photoelectron spectrum (XPS). It counts from the Fermi level. For a shift from a gas, the clean face's work function is added. A shift is this line less the other, so that a positive one is a higher binding energy. Its initial-state part is the change in the depth of the shell's Kohn–Sham level without a hole, and its final-state part is the rest, which is negative where the hole is better screened. Satellites, multiplets and vibrations are left out.", "method": "Plane-wave PAW DFT in VASP 6.6.1, in r²SCAN, RPBE and PBEsol, all on that one structure, with a cutoff of 450 eV, real-space projectors, Gaussian smearing of 0.15 eV, a shifted 3×3 mesh, and the Coulomb kernel cut off across the vacuum. The PAW files are Ir and N_GW. Each energy is the difference of two self-consistent total energies, with and without the hole (ΔSCF). The hole is spherical and has no spin, and the rest of the core is frozen. The runs have no spin. The electron goes to the Fermi level. Our own classical correction, for a charge and its mirror image with the calculated dipole, takes out the repulsion of the hole's periodic images. Charges are Bader's, from critic2, and count the hole's own. They're only a rough guide to a shift, since a hole makes its atom's basin swell, and the border between two atoms of one element moves easily. So a species' gain of Bader electrons overstates what the hole draws from the slab, most of all where its atom is bonded to the surface. A bond here is a distance within about 0.4 Å of the sum of two covalent radii.", "scale": "The calculation gives only differences, so each functional is made to match one measured line of each element, which no shift depends on: N 1s at 405.52 eV in NH3 gas (as given by Jana and Herbert, 2023); Ir 4f7/2 at 60.8 eV from the Fermi level in iridium (as given by the X-Ray Data Booklet).", "known_errors": "Our lab check was on faces of metals, clean and with atoms or small molecules. r²SCAN missed 19 measured shifts of the substrate's own top atoms by 0.07 eV on average, or 20% of their mean size (RPBE by 0.06 eV and PBEsol by 0.06 eV), and by 0.1 at most, and had the right sign in 15 of the 15 of 0.2 eV or more. It missed 34 binding energies by 0.20 eV on average, or 0.05% (RPBE by 0.26 eV and PBEsol by 0.27 eV), and by 0.7 at most. In a change of those from one species or surface to another it missed by 0.29 eV, or 23% of the changes' mean size. That met our own marks. On the molecules by which we chose the PAW files, r²SCAN's shifts differed on average from those of all-electron PySCF, whose whole core relaxes, by 0.04 eV for N (1%; 8 molecules; 0.02 eV in the final-state part alone). No all-electron calculation has tested the frozen core of Ir. In tests on Al, Cu or Ru, a line moved by 0.02 eV on average and 0.07 at most with the holes twice as far apart, at the same coverage (6 holes, in PBEsol); by 0.01 eV on average and 0.02 at most with a finer k-mesh (6 holes, in PBEsol); by 0.04 eV on average and 0.14 at most with a cutoff of 600 eV and exact projectors (6 holes, in r²SCAN). At the top of a tall species the holes' distance moved one by 0.11 eV. No thicker slab of a metal was tested. No shift of a surface species from a free molecule was checked against measurements, and such a one also has the error of the face's vacuum level. The lines are for this coverage, and include the field of the species in the other cells. In three PBEsol tests outside metals, a quarter of the coverage moved a line by 0.14 to 0.37 eV, or 14 to 27% of the species' change to the vacuum level. A line also depends on its structure: bonds 0.02 Å shorter moved one molecule's Hf 4f by 0.22 eV.", "substrate": {"about": "Its own lines are of a hole in a supercell of 64 atoms of the bulk crystal, at the slab's calculated lattice. The scales' crystals have lattices of their own, so even a pure metal's line can differ a little from the one that sets its scale.", "binding_energy_eV": {"Ir 4f7/2": {"r²SCAN": 60.81, "RPBE": 60.81, "PBEsol": 60.81}}, "clean_face's_work_function_eV": {"r²SCAN": 5.56, "RPBE": 5.35, "PBEsol": 5.64}, "work_function_with_the_species_in_r²SCAN_eV": 5.59}, "lines": [{"line": "N 1s", "atom": "N1", "which_is": "N, bonded to 3 Ir of the surface", "atoms_like_it_with_itself": 1, "bond_lengths_ang": {"surface Ir": [1.94, 1.94, 1.94]}, "height_over_the_clean_face's_outermost_heavy_atom_ang": 1.1, "binding_energy_eV": {"r²SCAN": 397.48, "RPBE": 397.56, "PBEsol": 397.77}, "shifts": [{"from": "free NH3's N bonded to 3 H", "eV": {"r²SCAN": -2.48, "RPBE": -2.6, "PBEsol": -2.11}, "initial-state_part_in_r²SCAN_eV": 3.43, "final-state_part_in_r²SCAN_eV": -5.91}], "in_r²SCAN": {"bader_charge_without_and_with_the_hole_e": [-0.74, -0.83], "species'_gain_of_bader_electrons_with_the_hole": 1.1, "correction_for_the_hole's_images_already_included_eV": 0.0}}, {"line": "Ir 4f7/2", "atom": "Ir2", "which_is": "surface Ir bonded to 9 Ir, and to N of the species", "atoms_like_it_with_itself": 3, "bond_lengths_ang": {"Ir": "2.65 to 2.83", "species N": [1.94]}, "height_over_the_clean_face's_outermost_heavy_atom_ang": 0.1, "binding_energy_eV": {"r²SCAN": 60.75, "RPBE": 60.74, "PBEsol": 60.75}, "shifts": [{"from": "the substrate's own line", "eV": {"r²SCAN": -0.05, "RPBE": -0.06, "PBEsol": -0.06}, "initial-state_part_in_r²SCAN_eV": -0.1, "final-state_part_in_r²SCAN_eV": 0.05}], "in_r²SCAN": {"bader_charge_without_and_with_the_hole_e": [0.19, 0.02], "correction_for_the_hole's_images_already_included_eV": 0.0}}], "agreement_of_the_functionals": {"shifts_whose_sign_they_agree_on": 1, "shifts_whose_sign_they_disagree_on": 0, "other_shifts_within_0.1_eV_of_zero_in_one_or_more": 1, "their_mean_span": "0.25 eV, or 20% of the shifts' mean size"}, "clean_face's_top_atoms'_binding_energies_in_r²SCAN_eV": ["Ir bonded to 9 Ir, 0.0 Å deep: 60.34", "Ir bonded to 12 Ir, 2.2 Å deep: 60.96"], "structure": {"about": "In Å, with z along the outward normal. The atoms with lines are numbered, and the rest of the species and the slab's nearest atoms follow.", "cell_ang": [[10.844, 0.0, 0.0], [-5.422, 9.391, 0.0], [0.0, 0.0, 18.0]], "atoms": ["N1 0.00 0.00 0.00", "Ir2 -1.41 -0.82 -1.04", "Ir 0.00 1.63 -1.04", "Ir 1.42 -0.82 -1.05", "Ir -2.71 -3.13 -1.12", "Ir -4.07 -0.79 -1.12", "Ir -1.34 -2.34 -3.29", "Ir -2.70 0.00 -3.29", "Ir 0.00 -3.19 -1.13", "Ir -2.76 1.59 -1.13", "Ir 0.00 0.00 -3.33", "Ir 2.76 1.59 -1.13"]}, "run_times": ["the ground state of a slab in VASP, in PBEsol and then RPBE and then r²SCAN (65 atoms): 1,409 s on 16 vCPUs (Intel Xeon).", "a core hole of a slab in VASP, in PBEsol and then RPBE and then r²SCAN, 2 runs (65 atoms): 1,328 to 1,999 s each on 16 vCPUs (AMD EPYC, Intel Xeon)."]}